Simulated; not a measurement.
{"formula": "ScPaBr6", "space_group": "C2/m", "property": "magnetic ground state among collinear orders", "method": {"name": "r²SCAN+rVV10", "program": "dft", "known_error": "On compounds of Ce, Yb and the actinides in our tests, it told rightly whether a magnet has a net moment or is an antiferromagnet in 29 of 41, and gave moments to 30 of 43 that have no magnetic order. Its competing phases and elements may have used any of our builds. Put on one zero, their energies agreed within 0.13 meV per atom in nine of ten, but about one magnetic run in fifty ended in another state."}, "notes": ["The moments are spins alone, and a site's is that within a sphere whose radius is about 0.4 of its atom's shortest bond.", "The values with spin–orbit coupling rest on a further run, with no atom moved and the spins started along c. All the others leave it out.", "Few compounds of Pa have been made, so a missing competing phase is likelier than usual.", "A partly filled 5f shell has several states in r²SCAN, and a calculation can end in one that is up to 0.1 eV per atom above the lowest, with another gap and another ranking of the magnetic orders.", "The moments on protactinium are the spins alone, without the orbital moment, which opposes the spin and is usually as large or larger. The real moments on protactinium, and their order, may be quite different, or they may vanish.", "r²SCAN puts the filled 5f levels of protactinium too high and the empty ones too low, so the real gap may be much wider than r²SCAN's, as it was by 1.5 to 2 eV in our tests of three dioxides."], "caution": "Some of these results are doubtful; see the notes after them.", "values": {"magnetic_order": "antiferromagnetic", "kind_of_order_is_decided_in_this_method": false, "net_moment_μB_per_formula_unit": 0.0, "site_moments_μB": {"Sc": [0.36, -0.36], "Pa": [1.29, -1.29]}, "with_spin_orbit": {"sizes_of_spin_moments_μB": {"Sc": 0.38, "Pa": 1.19}}, "without_it_on_the_same_k_points": {"sizes_of_spin_moments_μB": {"Sc": 0.36, "Pa": 1.29}}, "list_of_orders": [{"order": "the ground state's order (spins opposed in none of the Pa–Sc pairs at 3.93 Å, none at 5.54 Å, none of the Sc–Sc pairs at 6.79 Å, all of the Pa–Sc pairs at 6.81 Å and all of the Sc–Sc pairs at 6.81 Å)", "energy_meV_per_magnetic_atom": -0.8}, {"order": "spins opposed in none of the Pa–Sc pairs at 3.93 Å, all at 5.54 Å, all of the Sc–Sc pairs at 6.79 Å, half of the Pa–Sc pairs at 6.81 Å and half of the Sc–Sc pairs at 6.81 Å", "energy_meV_per_magnetic_atom": -0.7}, {"order": "parallel spins", "energy_meV_per_magnetic_atom": 0}]}, "structure": {"cell": {"a": 6.799, "b": 11.811, "c": 6.788, "beta": 109.39}, "sites": [["Sc", "2a", 0, 0, 0], ["Pa", "2d", 0, 0.5, 0.5], ["Br", "4i", 0.2469, 0, 0.7591], ["Br", "8j", 0.2334, 0.165, 0.239]], "relaxed_in": "r²SCAN+rVV10", "starting_structure": "a calculated one from the Alexandria database"}, "ground_state": {"method": "r²SCAN+rVV10", "program": "dft", "energy_above_hull_meV_per_atom": 71}, "notes_on_the_results": {"notes": ["By their coarse meshes of k-points, the list's energies can be several meV off.", "The magnetic order is undecided, since the lowest states are too close to rank with confidence. One of them has a net moment of 2.0 μB per formula unit, and the values are for another. Spins are parallel out to 6.79 Å, and opposed in all of the Pa–Sc pairs at 6.81 Å and in all of the Pa–Pa pairs at 6.81 Å. The spins form alternating (010) layers, 5.9 Å apart. The pairs that Br bridges at over 140° are Pa–Br–Sc at 5.54 Å (179°), all parallel.", "This is the lowest state found from 15 collinear starts. The list's distances and energies, per Sc or Pa atom, are from rougher runs with fewer k-points, on the structure relaxed from parallel spins. With the full k-points, and relaxed only where that promised a gain, this state lies 0.8 meV per Sc or Pa atom below parallel spins. Relaxing this order promised next to no gain, so its structure is the one to which the parallel start relaxed. The gap depends on the order: in r²SCAN+rVV10 and on the same k-points, another state, with a net moment of 2.0 μB per formula unit, has a gap that is 0.11 eV narrower. The list leaves out further states, from +40 up."]}}